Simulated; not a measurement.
{"formula": "Y2AgAu3Al4", "space_group": "P-4m2", "property": "plasma frequency and Fermi velocity", "method": {"name": "r²SCAN", "program": "The DFT code and BoltzTraP2 26.3.1", "known_error": "In our tests on 28 metals, its plasma frequencies missed the measured ones by 13% in the median and were mostly too high, most of all in the magnets Fe and FeSn, at 1.7 and 2.6 times the measured."}, "notes": ["BoltzTraP2 interpolated the bands from 680 irreducible k-points. The sums over the Fermi surface are at 300 K, without spin–orbit coupling. The plasma frequency is Drude's, unscreened. All electrons are taken to have one mean free path λ, which isn't calculated. Correlations that make electrons heavier are left out."], "values": {"plasma_frequency_eV": 5.31, "rms_fermi_velocity_1e5_m_per_s": 7.08, "resistivity_times_mean_free_path_1e-16_ohm_m2": 12.9, "lowest_plasma_frequency_eV": 4.35, "highest_plasma_frequency_eV": 5.74, "resistivity_times_mean_free_path_along_best_axis_1e-16_ohm_m2": 11.1, "resistivity_times_mean_free_path_along_worst_axis_1e-16_ohm_m2": 19.3}, "structure": {"cell": {"a": 4.289, "c": 10.596}, "sites": [["Y", "2g", 0, 0.5, 0.2508], ["Ag", "1a", 0, 0, 0], ["Au", "1b", 0.5, 0.5, 0], ["Au", "2g", 0, 0.5, 0.6336], ["Al", "1c", 0.5, 0.5, 0.5], ["Al", "1d", 0, 0, 0.5], ["Al", "2g", 0, 0.5, 0.8659]], "relaxed_in": "r²SCAN", "starting_structure": "a calculated one from the Alexandria database"}, "ground_state": {"method": "r²SCAN", "program": "dft", "energy_above_hull_meV_per_atom": 0, "magnetic_order": "none"}, "notes_on_the_results": {"notes": ["The plasma frequency is 5.74 eV in the ab plane and 4.35 along c, with a root mean square of 5.31. On their own k-mesh, these sums have 0.42 states per eV and atom at the Fermi level.", "The resistivity times λ is 11.1 × 10⁻¹⁶ Ω m² in the ab plane and 19.3 along c, with a harmonic mean of 12.9."]}, "run_times": {"this_property": ["r²SCAN single point with band energies (10 atoms, 256 k-points, bands at 50 k-points): 23 s on 4 vCPUs (AMD EPYC).", "r²SCAN single point with band energies, 6 runs (10 atoms, 256 k-points): from 11 s (bands at 115 k-points) to 30 s (bands at 680 k-points) on 16 vCPUs (AMD EPYC), summing to 2.0 min.", "BoltzTraP2, band interpolation and Boltzmann transport, 4 runs (10 atoms, 6 bands): from 7 s (50 irreducible k-points) to 9 s (680 irreducible k-points) on 4 vCPUs (Intel Xeon), summing to 30 s.", "Together these used 35 vCPU-minutes."]}}